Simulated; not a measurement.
{"formula": "Mg2AsPO7", "space_group": "Cm", "property": "infrared spectrum", "method": {"name": "r²SCAN, from the harmonic vibrations at Γ and the Born charges", "program": "dft", "known_error": "In our tests of r²SCAN on 200 measured infrared and Raman lines of 41 crystals, half of the frequencies were within 1.6% and nine in ten within 7%, soft ones worst, but no intensity was compared with a measurement."}, "notes": ["By symmetry, the optical modes are 17A′ + 13A″, seen in both Raman and infrared spectra.", "Only a few kinds of bond are examined in naming a mode's motion, so it may also stretch others.", "The lines are at their harmonic, transverse frequencies, and a negative one is imaginary. Stability away from Γ wasn't calculated. Intensities are areas, averaged over directions and for a mole of the formula as it's written. A relative one has the largest as 100. Brackets give the direction of the field that is absorbed. Only the main shares of the kinetic energy are given.", "The remaining notes are on the crystal's structure and ground state.", "The gap in r²SCAN is typically 20 to 30% too narrow, by our tests."], "caution": "Some of these results are doubtful; see the notes after them.", "values": {"infrared_active_lines": 30, "strongest_line_cm-1": 1080, "its_intensity_km_per_mol": 841, "total_intensity_km_per_mol": 7659, "highest_polar_longitudinal_frequency_cm-1": 1162, "lines": [{"frequency_cm-1": -23, "symmetry": "A″ (∥ b)", "relative_intensity": 2, "raman_active": true, "kinetic_energy": "O 86%", "motion": "bends AsPO₇ groups"}, {"frequency_cm-1": 137, "symmetry": "A′ (⊥ b)", "relative_intensity": 5, "raman_active": true, "kinetic_energy": "O 83%", "motion": "bends AsPO₇ groups"}, {"frequency_cm-1": 179, "symmetry": "A″ (∥ b)", "relative_intensity": 0, "raman_active": true, "kinetic_energy": "O 63%, As 20%", "motion": "turns AsPO₇ groups"}, {"frequency_cm-1": 211, "symmetry": "A′ (⊥ b)", "relative_intensity": 27, "raman_active": true, "kinetic_energy": "Mg 61%, O 23%", "motion": "stretches Mg–O"}, {"frequency_cm-1": 220, "symmetry": "A″ (∥ b)", "relative_intensity": 3, "raman_active": true, "kinetic_energy": "Mg 83%, O 17%", "motion": "stretches Mg–O"}, {"frequency_cm-1": 235, "symmetry": "A′ (⊥ b)", "relative_intensity": 27, "raman_active": true, "kinetic_energy": "O 46%, Mg 26%, As 17%", "motion": "turns AsPO₇ groups"}, {"frequency_cm-1": 237, "symmetry": "A″ (∥ b)", "relative_intensity": 5, "raman_active": true, "kinetic_energy": "O 85%", "motion": "bends AsPO₇ groups"}, {"frequency_cm-1": 247, "symmetry": "A″ (∥ b)", "relative_intensity": 0, "raman_active": true, "kinetic_energy": "O 53%, Mg 37%"}, {"frequency_cm-1": 269, "symmetry": "A′ (⊥ b)", "relative_intensity": 75, "raman_active": true, "kinetic_energy": "O 47%, As 38%", "motion": "bends AsPO₇ groups"}, {"frequency_cm-1": 338, "symmetry": "A′ (⊥ b)", "relative_intensity": 40, "raman_active": true, "kinetic_energy": "O 77%", "motion": "bends AsPO₇ groups"}, {"frequency_cm-1": 339, "symmetry": "A″ (∥ b)", "relative_intensity": 30, "raman_active": true, "kinetic_energy": "O 52%, Mg 40%", "motion": "stretches Mg–O"}, {"frequency_cm-1": 344, "symmetry": "A′ (⊥ b)", "relative_intensity": 38, "raman_active": true, "kinetic_energy": "Mg 52%, O 42%", "motion": "stretches Mg–O"}, {"frequency_cm-1": 368, "symmetry": "A″ (∥ b)", "relative_intensity": 7, "raman_active": true, "kinetic_energy": "O 70%, Mg 22%", "motion": "bends AsPO₇ groups"}, {"frequency_cm-1": 374, "symmetry": "A′ (⊥ b)", "relative_intensity": 2, "raman_active": true, "kinetic_energy": "O 65%", "motion": "bends AsPO₇ groups"}, {"frequency_cm-1": 389, "symmetry": "A′ (⊥ b)", "relative_intensity": 16, "raman_active": true, "kinetic_energy": "O 60%, Mg 32%", "motion": "bends AsPO₇ groups"}, {"frequency_cm-1": 413, "symmetry": "A″ (∥ b)", "relative_intensity": 0, "raman_active": true, "kinetic_energy": "O 48%, Mg 38%", "motion": "bends AsPO₇ groups"}, {"frequency_cm-1": 438, "symmetry": "A′ (⊥ b)", "relative_intensity": 7, "raman_active": true, "kinetic_energy": "O 66%, Mg 25%", "motion": "bends AsPO₇ groups"}, {"frequency_cm-1": 463, "symmetry": "A″ (∥ b)", "relative_intensity": 25, "raman_active": true, "kinetic_energy": "O 76%, Mg 22%", "motion": "stretches Mg–O"}, {"frequency_cm-1": 479, "symmetry": "A′ (⊥ b)", "relative_intensity": 64, "raman_active": true, "kinetic_energy": "O 81%", "motion": "bends AsPO₇ groups"}, {"frequency_cm-1": 488, "symmetry": "A″ (∥ b)", "relative_intensity": 12, "raman_active": true, "kinetic_energy": "O 90%", "motion": "bends AsPO₇ groups"}, {"frequency_cm-1": 538, "symmetry": "A′ (⊥ b)", "relative_intensity": 3, "raman_active": true, "kinetic_energy": "O 66%, P 29%", "motion": "bends AsPO₇ groups"}, {"frequency_cm-1": 563, "symmetry": "A″ (∥ b)", "relative_intensity": 11, "raman_active": true, "kinetic_energy": "O 78%, P 20%", "motion": "bends AsPO₇ groups"}, {"frequency_cm-1": 646, "symmetry": "A′ (⊥ b)", "relative_intensity": 11, "raman_active": true, "kinetic_energy": "O 48%, P 43%"}, {"frequency_cm-1": 851, "symmetry": "A′ (⊥ b)", "relative_intensity": 32, "raman_active": true, "kinetic_energy": "O 96%", "motion": "stretches As–O symmetrically"}, {"frequency_cm-1": 883, "symmetry": "A″ (∥ b)", "relative_intensity": 79, "raman_active": true, "kinetic_energy": "O 80%, As 19%", "motion": "stretches As–O antisymmetrically"}, {"frequency_cm-1": 897, "symmetry": "A′ (⊥ b)", "relative_intensity": 84, "raman_active": true, "kinetic_energy": "O 81%, As 18%", "motion": "stretches As–O antisymmetrically"}, {"frequency_cm-1": 985, "symmetry": "A′ (⊥ b)", "relative_intensity": 47, "raman_active": true, "kinetic_energy": "O 81%, P 18%", "motion": "stretches P–O symmetrically"}, {"frequency_cm-1": 1051, "symmetry": "A′ (⊥ b)", "relative_intensity": 75, "raman_active": true, "kinetic_energy": "O 81%, P 19%", "motion": "stretches P–O antisymmetrically"}, {"frequency_cm-1": 1080, "symmetry": "A′ (⊥ b)", "relative_intensity": 100, "raman_active": true, "kinetic_energy": "O 74%, P 25%", "motion": "stretches P–O antisymmetrically"}, {"frequency_cm-1": 1094, "symmetry": "A″ (∥ b)", "relative_intensity": 83, "raman_active": true, "kinetic_energy": "O 58%, P 41%", "motion": "stretches P–O antisymmetrically"}]}, "structure": {"cell": {"a": 6.47, "b": 8.403, "c": 4.658, "beta": 103.44}, "sites": [["Mg", "4b", 0, 0.1895, 0], ["As", "2a", 0.2641, 0, 0.6014], ["P", "2a", 0.7204, 0, 0.4131], ["O", "2a", 0.1172, 0, 0.2572], ["O", "2a", 0.5204, 0, 0.5487], ["O", "2a", 0.8999, 0, 0.6963], ["O", "4b", 0.2201, 0.35, 0.2286], ["O", "4b", 0.2612, 0.1672, 0.7937]], "relaxed_in": "r²SCAN", "starting_structure": "a calculated one from the Open Quantum Materials Database"}, "ground_state": {"method": "r²SCAN", "program": "dft", "energy_above_hull_meV_per_atom": 7, "magnetic_order": "none"}, "notes_on_the_results": {"notes": ["The second strongest line, at 897 cm⁻¹, is 84% as strong as the strongest, so a small error could make them change places.", "The Born charges, as means over directions and each element's atoms, are 2.24 for Mg, 3.83 for As, 3.78 for P and −1.73 for O. A line's dipole needn't follow from the mean Born charges, since their principal values run from 3.31 to 4.83 for As and from −4.08 to −0.96 for O.", "The lowest vibration at Γ, at 23i cm⁻¹, is too near zero to tell whether the crystal would distort."]}, "run_times": {"this_property": ["r²SCAN DFPT Γ-point phonons, permittivity and Born charges with their ground state (11 atoms, 80 k-points, further k-points of its own for the field's response): 28 s on 16 vCPUs (Intel Xeon)."]}}